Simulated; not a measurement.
{"formula": "LaScTaIr2", "space_group": "I-4m2", "property": "orbital make-up of the electronic states", "method": {"name": "r²SCAN, with Löwdin's projections of the states", "program": "our DFT code", "known_error": "In our tests on 61 crystals, our DFT code and VASP agreed within 0.05 eV on a centre and 1 point on a share nine times in ten, but another choice of orbitals often changes a share by 10 to 60% of itself, and typically moves a centre by 0.1 eV, or by 0.3 for an early metal's d and 0.7 for a metal's p."}, "notes": ["Our DFT code projects the states on free atoms' orbitals, made orthogonal by Löwdin's method, and our own script averages over energy, so counts and shares are approximate.", "A shell's centre is the mean energy of the middle 80% of its filled states, over all its element's atoms, and its marks are the means around their 10% and 90% points. Its count includes its share of the bonds, so a formally empty shell has one too.", "Energies are from the Fermi level, and states are counted down to −12 eV, or −17 for La 5d, Sc 3d and Ta 5d. A shell may have gaps between its marks, so its centre is a mean and needn't be a level. Weight in a distant band can pull a mark far out, and the centre too.", "Densities of states are of both spins, and are converged to about 5%, except beside narrow peaks and in dips. Those at the Fermi level are averaged over about 0.1 eV, so beside a steep edge they take in its tail.", "The rest of the states lies in shells that aren't named, such as most elements' outer s, or in no orbital, as between the atoms. Most metals' empty p shells aren't projected on, so their neighbours' counts and shares take in part of that weight.", "The d shells of La and Sc are wide enough to take in part of the neighbours' states, so their weight in the filled states and at the Fermi level can be too high.", "The f shell of La is empty in the free atom, so its count is mixed in from other states, and its weight in the filled states and at the Fermi level depends much on the projection.", "These states are calculated without spin–orbit coupling, which would split Ir 5d and Ta 5d."], "structure": {"cell": {"a": 4.45, "c": 10.831}, "sites": [["La", "2a", 0, 0, 0], ["Sc", "2c", 0, 0.5, 0.25], ["Ta", "2d", 0, 0.5, 0.75], ["Ir", "4e", 0, 0, 0.378]], "relaxed_in": "r²SCAN", "starting_structure": "a calculated one from the Alexandria database"}, "values": {"filled_shells": {"La 5d": {"electrons_per_atom": 2.1, "centre_eV": -2.31, "lower_mark_eV": -4.7, "upper_mark_eV": -0.2}, "La 4f": {"electrons_per_atom": 0.2, "centre_eV": -1.96, "lower_mark_eV": -3.9, "upper_mark_eV": -0.2}, "Sc 3d": {"electrons_per_atom": 1.9, "centre_eV": -2.33, "lower_mark_eV": -4.2, "upper_mark_eV": -0.3}, "Ta 5d": {"electrons_per_atom": 3.9, "centre_eV": -2.42, "lower_mark_eV": -4.2, "upper_mark_eV": -0.3}, "Ir 5d": {"electrons_per_atom": 8.0, "centre_eV": -3.12, "lower_mark_eV": -4.1, "upper_mark_eV": -1.7}}, "states_at_the_fermi_level_per_eV_per_atom": 0.71, "mean_states_per_eV_per_atom_in_ranges_from_the_fermi_level": {"−1.5 to 0 eV": 0.65, "−0.3 to 0 eV": 0.89, "0 to 0.3 eV": 0.65, "0 to 1.5 eV": 0.66}, "shares_at_the_fermi_level_percent": {"Ta 5d": 29, "La 5d": 26, "Sc 3d": 14, "Ir 5d": 13, "La 4f": 2, "the rest": 16}, "states_at_the_fermi_level_per_eV_per_atom_of_its_element": {"La 5d": 0.93, "La 4f": 0.067, "Sc 3d": 0.5, "Ta 5d": 1.02, "Ir 5d": 0.23}}, "ground_state": {"method": "r²SCAN", "program": "our DFT code", "energy_above_hull_meV_per_atom": 62, "magnetic_order": "none"}, "notes_on_the_results": {"notes": ["Within 1.5 eV of the Fermi level the density of states, per eV and atom and averaged over about 0.1 eV, is highest (1.21) at the upper end of that range. Within 1.5 eV of the Fermi level it is lowest (0.41) at −0.65 eV."]}, "run_times": {"this_property": ["Our DFT code, r²SCAN single point with density of states (5 atoms, 9×9×9 k-mesh, 16×16×16 k-mesh for the density of states): 65 s on 4 vCPUs (AMD EPYC)."]}}